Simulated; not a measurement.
{"step": "cyclo[C(CH2CH3)CH2CH2CHCH]* → EtCpH* + H*", "abbreviations": {"EtCpH": "1-ethylcyclopentadiene, C7H10"}, "face": "RuAl(100)", "about": "Part of a network of reactions for the thermal atomic layer deposition of RuAl on itself. The slab was cut from the crystal at rev-vdW-DF2's lattice (a = 2.993 Å), and is 8.8 Å thick, with its lowest 57% of atoms held and Al outermost. In rev-vdW-DF2 it had the lowest surface energy of 8 endings of 5 low-index faces that aren't polar, each in its smallest cell, at chemical potentials midway between those of the film's equilibria with its two neighbouring solids. In rev-vdW-DF2's tests of this slab with Cl, CO and an adatom, a finer k-mesh than the energies' moved an energy of adsorption by up to 0.02 eV (0.9%), a wider cell (where the site was the same) by 0.02 eV (0.9%), and more held layers by 0.02 eV (1.2%), where the percentages are of those energies' mean size.", "method": "Plane-wave PAW DFT in our DFT code. rev-vdW-DF2 made the structures and vibrations, from starts that learned potentials proposed, and r²SCAN+rVV10, optB88-vdW and RPBE are single points on those structures. optB88-vdW is close kin to rev-vdW-DF2, so their agreement shows little, and RPBE has no dispersion, so it binds large fragments too weakly. A star marks what is adsorbed. Each fragment is alone in its cell on a clean face, where a film that grows is crowded and rough. Energies are electronic, with no zero-point energy unless they say so. The slab is Al48Ru36, with its lowest 48 atoms held, in a cell of 1.07 nm² by 27.5 Å, with a dipole correction. Its k-mesh is 2×2 shifted for structures and 3×3 for energies, which are extrapolated from a Gaussian smearing of 0.2 eV. Each energy had a search for lower electronic states. rev-vdW-DF2's also tested for a magnet, and the other methods have spin only where it found one. Wavenumbers are with the slab held still, so by the reduced mass the stretch of a bond to one of its atoms is too low, by up to about half where that atom is much the lighter. Reactants and products are each at their lowest found, and apart, from runs that aren't among those timed here. Atoms count as bonded within 1.22 times the sum of their covalent radii plus 0.1 Å, and hollows of different stacking aren't told apart.", "search": "The learned potential PET-MAD began 18 scans and 40 guesses with the bonds half made, and refined the lowest, which it also tried at 24 other places. Another learned potential climbed from 32 copies of the lowest tops. DFT tried 4 of the lowest paths, and a lower one may exist. Moves between sites and conformers are taken to be faster than the step. One calculator jumped between all these structures, which is the likely cause of any warning on its trajectory's energy.", "known_errors": ["Against 15 barriers of small molecules on Ru, Rh, Ir and NiAl, derived from measurements (three are those of functionals that match molecular beams, one of them RPBE), the mean absolute error was 0.41 eV (46% of the mean size) in rev-vdW-DF2, 0.50 (55%) in r²SCAN+rVV10, 0.35 (39%) in optB88-vdW and 0.16 (18%) in RPBE. On average rev-vdW-DF2 put the 7 from the gas 0.56 eV (77%) too low, the 5 splittings on the surface 0.29 eV (31%) too low and the 3 recombinations 0.28 eV (22%) too high. In rev-vdW-DF2, 29 differences between them of over 0.2 eV (0.87 on average) were 58% off, and 86% had the right sign. So rev-vdW-DF2 missed our pass mark (0.2 eV and 25%, with differences under 50% off and 85% right in sign). RPBE met it. Trends between faces are barely tested. No measured case had a halogen, a precursor or a large ligand, or was on Mo or a silicide.", "A random 162 steps were searched again on PET-MAD alone, about three times as hard and from another seed. In rev-vdW-DF2 its top was over 0.1 eV lower (about 14% of a typical barrier) in 24, and that much higher in 11. Only 10 of the lower ones were converged saddles that lead to the products, and those were at most 0.5 eV lower.", "As a test of the program alone, VASP made r²SCAN+rVV10 single points on the same structures for 1099 steps of smaller fragments without spin. Its barriers differed from our DFT code's by a mean 0.004 eV (0.6% of their mean size), and by at most 0.03."], "outcome": "The top is a saddle that was converged on DFT's forces, with a negative curvature along its mode. DFT relaxations from its two sides gave the structures before and after it. Those could stop at 0.05 eV/Å, so either may be a shelf and no true minimum.", "top_above_the_reactants_eV": {"rev-vdW-DF2": 1.21, "r²SCAN+rVV10": 1.25, "optB88-vdW": 1.31, "RPBE": 1.45, "range": "0.24 eV, 18% of their mean size (0.10 eV without RPBE)"}, "reaction_energy_eV": {"rev-vdW-DF2": 0.18, "r²SCAN+rVV10": 0.41, "optB88-vdW": 0.12, "RPBE": 0.28, "range": "0.29 eV, 117% of their mean size (0.29 eV without RPBE)", "signs": "agree"}, "rates": {"about": "By transition-state theory, at kT/h over the highest in free energy of the top and the two sides, with no tunnelling, diffusion or count of equivalent paths. Where two fragments meet, a constant is per site, and is to be multiplied by both coverages. The adsorbate's atoms vibrate harmonically on a rigid slab, with imaginary modes and those under 50 cm⁻¹ raised to that, which understates the entropy of what is loosely bound.", "°C": [200, 300, 400], "forward": {"rev-vdW-DF2_zero_point_change_to_the_top_eV": -0.18, "rev-vdW-DF2_prefactor_over_the_top_at_300_°C_per_s": "2.9e+12", "log10_rate_constant_per_s": {"rev-vdW-DF2": [1.5, 3.4, 4.8], "r²SCAN+rVV10": [1.0, 3.1, 4.5], "optB88-vdW": [0.4, 2.5, 4.1], "RPBE": [-1.1, 1.4, 3.1], "range": [2.6, 2.0, 1.7], "range_without_RPBE": [1.1, 0.9, 0.7]}}, "backward": {"rev-vdW-DF2_zero_point_change_to_the_top_eV": -0.03, "rev-vdW-DF2_prefactor_over_the_top_at_300_°C_per_s": "1.3e+13", "log10_rate_constant_per_s": {"rev-vdW-DF2": [2.3, 4.2, 5.6], "r²SCAN+rVV10": [4.3, 5.9, 7.0], "optB88-vdW": [0.6, 2.9, 4.4], "RPBE": [0.9, 3.1, 4.6], "range": [3.7, 3.0, 2.6], "range_without_RPBE": [3.7, 3.0, 2.6]}}}, "in_rev-vdW-DF2": {"apart": {"cyclo[C(CH2CH3)CH2CH2CHCH]*": "C to 1 Al", "EtCpH*": "C to 1 Al (×3)", "H*": "H to 1 Al"}, "along_the_path": {"before": {"eV_against_the_top_on_the_structures_mesh": -1.12, "parting_C13–H14_Å": 1.11, "bonded": "C to 1 Al"}, "top": {"eV_against_the_top_on_the_structures_mesh": 0.0, "parting_C13–H14_Å": 1.52, "bonded": "C to 1 Al (×2); H to 1 Al"}, "after": {"eV_against_the_top_on_the_structures_mesh": -0.97, "parting_C13–H14_Å": 2.29, "bonded": "C to 1 Al (×4); H to 1 Ru"}}, "at_the_top": {"bonds_to_the_slab_Å": {"C8–Al(s)": [2.12], "C11–Al(s)": [2.53], "H14–Al(s)": [1.82]}, "own_bonds_Å": {"C1–C5": 1.52, "C5–C8": 1.54, "C8–C9": 1.49, "C9–C11": 1.38, "C11–C13": 1.46, "C8–C16": 1.55, "C13–C16": 1.53}, "bader_charge_e": -1.38, "bader_charges_e": {"C1": 0.03, "C5": 0.06, "C8": -0.49, "C9": -0.18, "C11": -0.19, "C13": -0.21, "C16": 0.03}, "work_function_eV": {"clean": 3.36, "with_it": 3.31}, "largest_move_of_a_slab_atom_Å": 0.28, "wavenumbers_cm-1": "1255i 57 82 93 116 149 203 214 248 276 296 401 424 530 589 727 730 757 784 832 864 901 922 933 981 1004 1011 1043 1057 1081 1101 1134 1205 1238 1257 1300 1329 1339 1409 1416 1425 1430 1434 1465 2643 2846 2858 2875 2902 2967 3003 3005 3074 3104", "structure_Å": "C1 0.00 0.00 3.39; H2 0.78 0.11 4.15; H3 0.51 -0.19 2.43; H4 -0.59 -0.90 3.63; C5 -0.87 1.25 3.31; H6 -1.27 1.46 4.32; H7 -0.24 2.12 3.04; C8 -2.05 1.15 2.32; C9 -2.94 2.35 2.41; H10 -2.54 3.36 2.54; C11 -4.27 2.02 2.48; H12 -5.09 2.72 2.64; C13 -4.42 0.58 2.30; H14 -4.07 0.49 0.82; H15 -5.30 0.07 2.70; C16 -3.04 0.01 2.65; H17 -2.99 -0.30 3.71; H18 -2.82 -0.95 2.09; Al(s) -1.51 1.06 0.28; Al(s) -3.97 2.76 0.08; Al(s) -5.69 0.21 0.05"}}, "run_times": ["a search for a fragment's poses with the learned potential PET-MAD (102 atoms): 1,025 s on 16 vCPUs (AMD EPYC).", "a search for a step's saddles with the learned potential PET-MAD (102 atoms): 1,377 s on 16 vCPUs (AMD EPYC).", "rev-vdW-DF2 search for a saddle and its ends in our DFT code, with the learned potential PET-MAD choosing the steps, 2 runs (102 atoms): 795 to 1,433 s each on 16 vCPUs (AMD EPYC).", "rev-vdW-DF2 relaxation of a slab in our DFT code (84 atoms): 28 s on 16 vCPUs (AMD EPYC).", "rev-vdW-DF2 single point on a slab in our DFT code, with a search for lower electronic states, 3 runs (84 to 102 atoms): 16 to 459 s each on 16 vCPUs (AMD EPYC).", "r²SCAN+rVV10 single point on a slab in our DFT code, with a search for lower electronic states, 2 runs (84 to 102 atoms): 105 to 209 s each on 16 vCPUs (AMD EPYC).", "optB88-vdW single point on a slab in our DFT code, with a search for lower electronic states, 2 runs (84 to 102 atoms): 30 to 44 s each on 16 vCPUs (AMD EPYC).", "RPBE single point on a slab in our DFT code, with a search for lower electronic states, 2 runs (84 to 102 atoms): 25 to 46 s each on 16 vCPUs (AMD EPYC).", "searches for saddles and their ends with a learned potential, and not DFT (102 atoms): 7 s on one shared H100.", "rev-vdW-DF2 force constants of an adsorbate by finite differences in our DFT code, 3 runs (102 atoms): 393 to 750 s each on 16 vCPUs (AMD EPYC)."]}